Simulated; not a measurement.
{"series": "Ions by the loss of H from MHMe3, in the gas", "what_changes": "the central atom, M", "about": "These values are gathered from the members' own records, and the series may have further members that aren't given here. A pair of members is compared in the methods that have both. The methods disagree on it if two put it in opposite orders, each by more than any stated margin, and it's otherwise too close to tell if one is within that margin. Signs are counted likewise. A percentage is null where the mean size is within the margin. Agreement between methods doesn't show that they're right.", "quantities": [{"quantity": "the threshold at 0 K of dissociative attachment, with the electron on what is lost, in eV", "methods_and_checks": ["A threshold is the least energy that an electron has to bring for the parts at rest, with no barrier or resonance calculated, and a negative one means that the step gives out energy. Single points in PySCF, in a triple-zeta basis with diffuse functions (quadruple zeta for CCSD(T)), on ωB97X-D3(BJ) structures, with a shared spin–orbit shift and, unless the value is vertical, zero-point energy. A member may never have been made. Each ion has the lowest form that any start reached. Other isomers weren't searched for, and may lie lower. Thresholds of attachment aren't checked against measurements."], "members": [{"member": "e⁻ + PtHMe3 → PtMe3 + H⁻", "ωB97M-V": 1.56, "PBE0-D3(BJ)": 1.66, "r²SCAN-D4": 1.61, "B2GP-PLYP-D3(BJ)": 1.8, "CCSD(T)": 1.68}, {"member": "e⁻ + SiHMe3 → SiMe3 + H⁻", "ωB97M-V": 3.29, "PBE0-D3(BJ)": 3.21, "r²SCAN-D4": 3.13, "B2GP-PLYP-D3(BJ)": 3.41, "CCSD(T)": 3.29}, {"member": "e⁻ + GeHMe3 → GeMe3 + H⁻", "ωB97M-V": 2.85, "PBE0-D3(BJ)": 2.91, "r²SCAN-D4": 2.83, "B2GP-PLYP-D3(BJ)": 3.06, "CCSD(T)": 2.95}, {"member": "e⁻ + SnHMe3 → SnMe3 + H⁻", "ωB97M-V": 2.48, "PBE0-D3(BJ)": 2.54, "r²SCAN-D4": 2.44, "B2GP-PLYP-D3(BJ)": 2.65, "CCSD(T)": 2.55}], "agreement": {"margin": 0.05, "all methods": {"on_each_member's_sign": {"agree": 4, "disagree": 0}, "on_each_pair's_order": {"agree": 6, "disagree": 0}}, "PBE0-D3(BJ) against ωB97M-V": {"on_each_member's_sign": {"agree": 4, "disagree": 0}, "on_each_pair's_order": {"agree": 6, "disagree": 0}, "mean_difference": 0.035, "mean_absolute_difference_as_percent_of_the_mean_size": 2.9, "mean_absolute_difference_in_changes_between_members_as_percent_of_their_mean_size": 9.7}, "r²SCAN-D4 against ωB97M-V": {"on_each_member's_sign": {"agree": 4, "disagree": 0}, "on_each_pair's_order": {"agree": 6, "disagree": 0}, "mean_difference": -0.0425, "mean_absolute_difference_as_percent_of_the_mean_size": 2.7, "mean_absolute_difference_in_changes_between_members_as_percent_of_their_mean_size": 11.7}, "B2GP-PLYP-D3(BJ) against ωB97M-V": {"on_each_member's_sign": {"agree": 4, "disagree": 0}, "on_each_pair's_order": {"agree": 6, "disagree": 0}, "mean_difference": 0.185, "mean_absolute_difference_as_percent_of_the_mean_size": 7.3, "mean_absolute_difference_in_changes_between_members_as_percent_of_their_mean_size": 7.2}, "CCSD(T) against ωB97M-V": {"on_each_member's_sign": {"agree": 4, "disagree": 0}, "on_each_pair's_order": {"agree": 6, "disagree": 0}, "mean_difference": 0.0725, "mean_absolute_difference_as_percent_of_the_mean_size": 2.8, "mean_absolute_difference_in_changes_between_members_as_percent_of_their_mean_size": 7.0}}}, {"quantity": "the threshold at 0 K of dissociative ionisation, in eV", "methods_and_checks": ["A threshold is the least energy that an electron has to bring for the parts at rest, with no barrier or resonance calculated, and a negative one means that the step gives out energy. Single points in PySCF, in a triple-zeta basis with diffuse functions (quadruple zeta for CCSD(T)), on ωB97X-D3(BJ) structures, with a shared spin–orbit shift and, unless the value is vertical, zero-point energy. A member may never have been made. Each ion has the lowest form that any start reached. Other isomers weren't searched for, and may lie lower. The check that follows covers only the members that are marked as within it. On 16 measured thresholds of dissociative ionisation (of halomethanes, three hydrides and three carbonyls), ωB97M-V is off by a mean of 0.25 eV (2.1%), which passes the limit of 3% that was set beforehand, as do its trends."], "members": [{"member": "e⁻ + PtHMe3 → PtMe3⁺ + H + 2 e⁻", "ωB97M-V": 8.9, "PBE0-D3(BJ)": 8.75, "r²SCAN-D4": 8.8, "B2GP-PLYP-D3(BJ)": 8.72, "CCSD(T)": 8.89}, {"member": "e⁻ + SiHMe3 → SiMe3⁺ + H + 2 e⁻", "ωB97M-V": 10.1, "PBE0-D3(BJ)": 10.03, "r²SCAN-D4": 10.1, "B2GP-PLYP-D3(BJ)": 10.08, "CCSD(T)": 10.27}, {"member": "e⁻ + GeHMe3 → GeMe3⁺ + H + 2 e⁻", "ωB97M-V": 9.85, "PBE0-D3(BJ)": 9.76, "r²SCAN-D4": 9.87, "B2GP-PLYP-D3(BJ)": 9.82, "CCSD(T)": 10.0}, {"member": "e⁻ + SnHMe3 → SnMe3⁺ + H + 2 e⁻", "ωB97M-V": 9.55, "PBE0-D3(BJ)": 9.42, "r²SCAN-D4": 9.52, "B2GP-PLYP-D3(BJ)": 9.45, "CCSD(T)": 9.63}], "agreement": {"margin": 0.05, "all methods": {"on_each_member's_sign": {"agree": 4, "disagree": 0}, "on_each_pair's_order": {"agree": 6, "disagree": 0}}, "PBE0-D3(BJ) against ωB97M-V": {"on_each_member's_sign": {"agree": 4, "disagree": 0}, "on_each_pair's_order": {"agree": 6, "disagree": 0}, "mean_difference": -0.11, "mean_absolute_difference_as_percent_of_the_mean_size": 1.1, "mean_absolute_difference_in_changes_between_members_as_percent_of_their_mean_size": 7.2}, "r²SCAN-D4 against ωB97M-V": {"on_each_member's_sign": {"agree": 4, "disagree": 0}, "on_each_pair's_order": {"agree": 6, "disagree": 0}, "mean_difference": -0.0275, "mean_absolute_difference_as_percent_of_the_mean_size": 0.4, "mean_absolute_difference_in_changes_between_members_as_percent_of_their_mean_size": 10.0}, "B2GP-PLYP-D3(BJ) against ωB97M-V": {"on_each_member's_sign": {"agree": 4, "disagree": 0}, "on_each_pair's_order": {"agree": 6, "disagree": 0}, "mean_difference": -0.0825, "mean_absolute_difference_as_percent_of_the_mean_size": 0.9, "mean_absolute_difference_in_changes_between_members_as_percent_of_their_mean_size": 14.1}, "CCSD(T) against ωB97M-V": {"on_each_member's_sign": {"agree": 4, "disagree": 0}, "on_each_pair's_order": {"agree": 6, "disagree": 0}, "mean_difference": 0.0975, "mean_absolute_difference_as_percent_of_the_mean_size": 1.1, "mean_absolute_difference_in_changes_between_members_as_percent_of_their_mean_size": 15.6}}}, {"quantity": "the threshold at 0 K of dissociative attachment, with the electron on what remains, in eV", "methods_and_checks": ["A threshold is the least energy that an electron has to bring for the parts at rest, with no barrier or resonance calculated, and a negative one means that the step gives out energy. Single points in PySCF, in a triple-zeta basis with diffuse functions (quadruple zeta for CCSD(T)), on ωB97X-D3(BJ) structures, with a shared spin–orbit shift and, unless the value is vertical, zero-point energy. A member may never have been made. Each ion has the lowest form that any start reached. Other isomers weren't searched for, and may lie lower. Thresholds of attachment aren't checked against measurements."], "members": [{"member": "e⁻ + PtHMe3 → PtMe3⁻ + H", "ωB97M-V": 0.32, "PBE0-D3(BJ)": 0.39, "r²SCAN-D4": 0.54, "B2GP-PLYP-D3(BJ)": 0.34, "CCSD(T)": 0.3}, {"member": "e⁻ + SiHMe3 → SiMe3⁻ + H", "ωB97M-V": 3.13, "PBE0-D3(BJ)": 3.08, "r²SCAN-D4": 3.12, "B2GP-PLYP-D3(BJ)": 3.14, "CCSD(T)": 3.09}, {"member": "e⁻ + GeHMe3 → GeMe3⁻ + H", "ωB97M-V": 2.39, "PBE0-D3(BJ)": 2.39, "r²SCAN-D4": 2.38, "B2GP-PLYP-D3(BJ)": 2.41, "CCSD(T)": 2.41}, {"member": "e⁻ + SnHMe3 → SnMe3⁻ + H", "ωB97M-V": 1.69, "PBE0-D3(BJ)": 1.65, "r²SCAN-D4": 1.6, "B2GP-PLYP-D3(BJ)": 1.6, "CCSD(T)": 1.64}], "agreement": {"margin": 0.05, "all methods": {"on_each_member's_sign": {"agree": 4, "disagree": 0}, "on_each_pair's_order": {"agree": 6, "disagree": 0}}, "PBE0-D3(BJ) against ωB97M-V": {"on_each_member's_sign": {"agree": 4, "disagree": 0}, "on_each_pair's_order": {"agree": 6, "disagree": 0}, "mean_difference": -0.005, "mean_absolute_difference_as_percent_of_the_mean_size": 2.1, "mean_absolute_difference_in_changes_between_members_as_percent_of_their_mean_size": 4.4}, "r²SCAN-D4 against ωB97M-V": {"on_each_member's_sign": {"agree": 4, "disagree": 0}, "on_each_pair's_order": {"agree": 6, "disagree": 0}, "mean_difference": 0.0275, "mean_absolute_difference_as_percent_of_the_mean_size": 4.4, "mean_absolute_difference_in_changes_between_members_as_percent_of_their_mean_size": 10.2}, "B2GP-PLYP-D3(BJ) against ωB97M-V": {"on_each_member's_sign": {"agree": 4, "disagree": 0}, "on_each_pair's_order": {"agree": 6, "disagree": 0}, "mean_difference": -0.01, "mean_absolute_difference_as_percent_of_the_mean_size": 1.9, "mean_absolute_difference_in_changes_between_members_as_percent_of_their_mean_size": 3.7}, "CCSD(T) against ωB97M-V": {"on_each_member's_sign": {"agree": 4, "disagree": 0}, "on_each_pair's_order": {"agree": 6, "disagree": 0}, "mean_difference": -0.0225, "mean_absolute_difference_as_percent_of_the_mean_size": 1.7, "mean_absolute_difference_in_changes_between_members_as_percent_of_their_mean_size": 2.5}}}]}